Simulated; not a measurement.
{"formula": "Mn2GeO4", "space_group": "Pbam", "property": "relaxed structure and formation energy", "method": {"name": "r²SCAN+U (U = 1.7 eV on Mn)", "program": "dft", "known_error": "On oxides and halides with a U in our tests, it missed measured formation enthalpies by 0.03 eV per atom and volumes by 1% on average. Its competing phases and elements may have used any of our builds. Put on one zero, their energies agreed within 0.13 meV per atom in nine of ten, but about one magnetic run in fifty ended in another state."}, "notes": ["A learned potential took the relaxation's first steps, and DFT finished it. No distortion of lower symmetry was looked for, except any that an order of spins or orbitals brings, so the crystal may be unstable against one.", "The hull is built from a list of measured and predicted phases of these elements, in the same method. Most of those were relaxed by a learned potential and then loosely by DFT, which in a few left the potential's cell as it was.", "The energies of the metals with a U, and of O₂, F₂ and Cl₂, each have a shift that is fitted to measured formation enthalpies.", "A label such as O1 counts that element's sites, in the structure's order.", "The measured crystal that matches it was made under high pressure, and may be only metastable at normal pressure.", "The formation energy is relative to Mn's fitted energy, diamond Ge and O₂'s fitted energy.", "A real form can lie above another if it is made at high pressure or temperature. DFT can also misrank two forms, as r²SCAN puts rutile above anatase, and hcp Co above bcc.", "Its gap is called direct or indirect in the zone of the magnetic cell, which is twice as large as the crystal's primitive cell and folds its bands.", "In our tests on oxides of divalent Mn or Ni, the gap in r²SCAN with a U was mostly too narrow, by up to 1.8 eV.", "r²SCAN+U can choose the wrong magnetic order, or give one to a crystal that really has none."], "caution": "Some of these results are doubtful; see the notes after them.", "structure": {"cell": {"a": 5.251, "b": 9.352, "c": 2.943}, "sites": [["Mn", "4g", 0.0609, 0.3235, 0], ["Ge", "2b", 0, 0, 0.5], ["O", "4g", 0.2302, 0.0431, 0], ["O", "4h", 0.1303, 0.8139, 0.5]], "relaxed_in": "r²SCAN+U (U = 1.7 eV on Mn)", "before_relaxation": {"source": "a measured one from the Crystallography Open Database", "space_group": "Pbam", "cell": {"a": 5.262, "b": 9.274, "c": 2.954}, "sites": [["Mn", "4g", 0.0622, 0.3222, 0], ["Ge", "2b", 0, 0, 0.5], ["O", "4g", 0.2295, 0.0433, 0], ["O", "4h", 0.1278, 0.8141, 0.5]]}}, "values": {"formation_energy_eV_per_atom": -1.992, "energy_above_hull_meV_per_atom": 17, "band_gap_eV": 1.5, "gap_is_direct": true, "least_direct_gap_eV": 1.5, "density_g_per_cm3": 5.66, "volume_Å3_per_atom": 10.32, "magnetic_order": "antiferromagnetic", "kind_of_order_is_decided_in_this_method": true, "net_moment_μB_per_formula_unit": 0.0, "dimensions_of_bonding": 3, "is_polar": false, "nearest_neighbours_Å": {"Ge–O": 1.87, "Mn–O": 2.14}, "neighbours": {"Mn": "7 O (6 at 2.14 to 2.33 and 1 at 2.77 Å) and 4 Mn (2 at 2.94 and 2 at 2.96 Å)", "Ge": "6 O (2 at 1.87 and 4 at 1.95 Å) [GeO₆ octahedron, angles 82 to 98°]", "O1": "2 Ge at 1.95 Å and 3 Mn (1 at 2.14, 1 at 2.33 and 1 at 2.77 Å)", "O2": "1 Ge at 1.87 Å and 4 Mn (2 at 2.19 and 2 at 2.20 Å)"}, "shortest_distances_of_other_pairs_Å": {"Ge–Ge": 2.94, "Mn–Ge": 3.19}, "lowest_mixture_of_other_formulas": [{"formula": "MnGeO3", "space_group": "R-3", "share_of_atoms": 0.714, "formation_energy_eV_per_atom": -1.996, "structure_is_from": "the Materials Project"}, {"formula": "MnO", "space_group": "Fm-3m", "share_of_atoms": 0.286, "formation_energy_eV_per_atom": -1.97, "structure_is_from": "the Materials Project"}], "energy_above_that_mixture_meV_per_atom": -3}, "measured": ["Measured at an unlisted temperature: a = 5.262 Å, b = 9.274 Å and c = 2.954 Å (Morimoto et al., American Mineralogist 57, 62, 1972; COD 9000262). That crystal was made under high pressure. The relaxed volume is 0.3% larger. In the measured cell, the relaxed fractional coordinates put every atom within 0.02 Å of its measured place.", "Measured: density 5.69 g/cm³ (high-pressure form, orthorhombic, X-ray density, X-ray diffraction).", "Measured: density 5.676 g/cm³ (δ, Sr2PbO4 type, X-ray density, quenched from high pressure, X-ray diffraction).", "Measured: density 5.68 g/cm³ (δ, Sr2PbO4 type, X-ray density)."], "notes_on_the_results": {"notes": ["Through its 7 O, Mn shares faces with 2 Mn, edges with 3 Mn and 4 Ge, and corners with 6 Mn and 2 Ge. Through its 6 O, Ge shares edges with 8 Mn and 2 Ge, and corners with 4 Mn.", "The crystal lies 17 meV per atom above another structure of this formula, a measured one (COD 9000261) in space group Imma. That structure has a formation energy of −2.009 eV per atom and 11.4 Å³ per atom, and is listed with 28 atoms in its primitive cell. On its own mesh of k-points, that structure's gap is 1.1 eV in r²SCAN+U (a full calculation may find another magnetic order, and a gap that differs by about 1 eV).", "The relaxed crystal is itself among the listed phases, one from the Materials Project, and the Materials Project or the COD lists a sample in its space group.", "In rougher runs, whose k-points may differ, another magnetic order lies only 1.7 meV per Mn above the one that is given, and has a gap in r²SCAN+U that is about 0.7 eV wider.", "Occupations of the d shells' natural orbitals, out of 1 for each spin, with U = 1.7 eV on Mn: Mn, majority 1.00 × 2, 0.99 × 3 and minority 0.08 × 2, 0.05, 0.04 × 2."]}, "run_times": {"relaxation_and_ground_state": ["The learned potential PET-OMat, first guess at the structure, which DFT may not use (14 atoms): 10 s on 4 vCPUs (AMD EPYC).", "r²SCAN+U single point, 11 runs (spin-polarised): from 8 s (14 atoms, 64 k-points, light settings) to 14 s (28 atoms, 32 k-points, light settings) on 4 vCPUs (AMD EPYC), summing to 2.1 min.", "r²SCAN+U single point, 7 runs (spin-polarised): from 5 s (28 atoms, 48 k-points, light settings) to 16 s (28 atoms, 144 k-points) on 16 vCPUs (AMD EPYC), summing to 62 s.", "r²SCAN+U relaxation, 3 runs (spin-polarised): from 9 s (28 atoms, 36 k-points, 5 steps) to 10 s (14 atoms, 64 k-points, 6 steps) on 16 vCPUs (AMD EPYC), summing to 28 s.", "r²SCAN+U single point with band energies, 2 runs (28 atoms, 144 k-points, spin-polarised): 15 s (bands at 11 k-points) and 28 s (bands at 73 k-points) on 16 vCPUs (AMD EPYC).", "Together these used 44 vCPU-minutes."]}}